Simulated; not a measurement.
{"formula": "Rh3TeBr7", "space_group": "P3m1", "property": "Bader charges", "method": {"name": "r²SCAN+rVV10, with Bader's analysis of the density", "program": "our DFT code", "known_error": "In our tests on over 100 crystals, our DFT code's and VASP's mean charges of an element differed by 0.01 e in the median, and by about 0.3 e at most, in perchlorates, where our DFT code's match a calculation with all the electrons."}, "notes": ["Sites are numbered by element in the order of the structure's list, and are given only where an element's atoms differ by 0.05 e or more.", "A Bader charge is not an oxidation state: in a salt it's usually smaller, and in an alloy it also counts how the atoms share the space.", "Our own script averages the atoms' charges, and gives any maximum of the density on a bond between two like atoms of a non-metal or metalloid to those atoms.", "The values leave out spin–orbit coupling.", "The remaining notes are on the crystal's structure and ground state.", "In our tests on compounds of Rh, Ir, Pd, Pt or Au with oxygen or a halogen, the gap in r²SCAN+rVV10 was typically 30 to 50% narrower than HSE06's, which may itself be too wide."], "values": {"mean_charges_e": {"Rh": 0.51, "Te": 0.46, "Br": -0.28}, "charges_of_unlike_sites_e": {"Br1": -0.35, "Br2": -0.27, "Br3": -0.27}, "mean_basin_volumes_Å3": {"Rh": 15.4, "Te": 29.2, "Br": 29.7}}, "structure": {"cell": {"a": 7.408, "c": 5.971}, "sites": [["Rh", "3d", 0.1669, 0.8331, 0], ["Te", "1a", 0, 0, 0.2369], ["Br", "1b", "1/3", "2/3", 0.7377], ["Br", "3d", 0.4926, 0.5074, 0.226], ["Br", "3d", 0.8402, 0.1598, 0.7719]], "relaxed_in": "r²SCAN+rVV10", "starting_structure": "a calculated one, made by putting other elements into a structure from the Materials Project or the Crystallography Open Database and relaxing it with the learned potential PET-OMat"}, "ground_state": {"method": "r²SCAN+rVV10", "program": "our DFT code", "energy_above_hull_meV_per_atom": 11, "magnetic_order": "none"}, "run_times": {"this_property": ["Our DFT code, r²SCAN+rVV10 single point with Bader charges (11 atoms, 175 k-points): 32 s on 4 vCPUs (Intel Xeon)."]}}